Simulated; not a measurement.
{"formula": "Nb2CrPd9", "space_group": "P4/mmm", "property": "plasma frequency and Fermi velocity", "method": {"name": "r²SCAN", "program": "The DFT code and BoltzTraP2 26.3.1", "known_error": "In our tests on 28 metals, its plasma frequencies missed the measured ones by 13% in the median and were mostly too high, most of all in the magnets Fe and FeSn, at 1.7 and 2.6 times the measured."}, "notes": ["BoltzTraP2 interpolated the bands from 126 irreducible k-points. The sums over the Fermi surface are at 300 K, without spin–orbit coupling. The plasma frequency is Drude's, unscreened. All electrons are taken to have one mean free path λ, which isn't calculated. Correlations that make electrons heavier are left out.", "These are the figures of the magnetic order that is given, and can change much with that order.", "The remaining notes are on the crystal's structure and ground state.", "r²SCAN puts the magnetic metals Cr, Fe and Co too low in energy beside many of their compounds, so one that has been made can seem unstable, most of all where that element is among its competing phases.", "r²SCAN can give a metal moments that are too large, or that the real one lacks, and can choose the wrong order."], "caution": "The crystal's structure or ground state is in some doubt; see the notes after the results.", "values": {"plasma_frequency_eV": 2.6, "rms_fermi_velocity_1e5_m_per_s": 3.73, "resistivity_times_mean_free_path_1e-16_ohm_m2": 30.9, "lowest_plasma_frequency_eV": 1.8, "highest_plasma_frequency_eV": 2.92, "resistivity_times_mean_free_path_along_best_axis_1e-16_ohm_m2": 24.4, "resistivity_times_mean_free_path_along_worst_axis_1e-16_ohm_m2": 66.1, "spin_polarisation_of_current_percent": 20}, "structure": {"cell": {"a": 3.929, "c": 11.807}, "sites": [["Nb", "2g", 0, 0, 0.3256], ["Cr", "1a", 0, 0, 0], ["Pd", "1c", 0.5, 0.5, 0], ["Pd", "2e", 0, 0.5, 0.5], ["Pd", "2h", 0.5, 0.5, 0.3369], ["Pd", "4i", 0, 0.5, 0.1711]], "relaxed_in": "r²SCAN", "starting_structure": "a calculated one from the Alexandria database"}, "ground_state": {"method": "r²SCAN", "program": "dft", "energy_above_hull_meV_per_atom": 18, "magnetic_order": "ferromagnetic", "kind_of_order_is_decided_in_this_method": false}, "notes_on_the_results": {"notes": ["The plasma frequency is 2.92 eV in the ab plane and 1.80 along c, with a root mean square of 2.60.", "The resistivity times λ is 24.4 × 10⁻¹⁶ Ω m² in the ab plane and 66.1 along c, with a harmonic mean of 30.9.", "The mean plasma frequency is 2.02 eV for the majority spin and 1.64 eV for the minority spin, which add in squares. In these sums the two spins have 0.21 and 0.07 states per eV and atom, with root-mean-square velocities of 3.35 and 4.67 × 10⁵ m/s. With one relaxation time, the current's spin polarisation is 20%, in favour of the majority spin.", "The remaining notes are on the crystal's structure and ground state.", "The magnetic order is undecided, since the lowest states are too close to rank with confidence."]}, "run_times": {"this_property": ["r²SCAN single point with band energies, 3 runs (12 atoms, 588 k-points, spin-polarised): from 17 s (bands at 56 k-points) to 42 s (bands at 320 k-points) on 16 vCPUs (AMD EPYC), summing to 84 s.", "BoltzTraP2, band interpolation and Boltzmann transport, 2 runs (12 atoms, 15 bands): 9 s (56 irreducible k-points) and 10 s (126 irreducible k-points) on 4 vCPUs (Intel Xeon).", "Together these used 24 vCPU-minutes."]}}